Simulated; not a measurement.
{"formula": "CsBrF6", "space_group": "R-3", "property": "electronic permittivity and Born charges", "method": {"name": "HSE06 perturbation theory, with the ions held, on the structure from r²SCAN", "program": "dft", "known_error": "In our tests of HSE06 on 19 crystals without moments, the electronic permittivity was typically 2% from the measured one, and at worst 35% too low."}, "notes": ["The indices and the reflectance, at normal incidence, hold well below the gap and above the vibrations, and the polarisability is by Clausius and Mossotti's relation. A single permittivity is a mean over directions, and the single index and the reflectance follow from the mean electronic permittivity. The principal indices are listed lowest first, and the birefringence is their spread.", "Tensors have x along a and y in the plane of a and b, and a Born tensor is that of the atom at its site's listed position, with a row for each direction of the field.", "The structure's stability wasn't tested in HSE06.", "The remaining notes are on the crystal's structure and ground state.", "The gap of a halide in r²SCAN is typically 25 to 35% too narrow, by our tests."], "structure": {"cell": {"a": 7.886, "c": 8.006}, "sites": [["Cs", "3a", 0, 0, 0], ["Br", "3b", 0, 0, 0.5], ["F", "18f", 0.0521, 0.2139, 0.6377]], "relaxed_in": "r²SCAN", "starting_structure": "a measured one from the Crystallography Open Database"}, "values": {"electronic_permittivity": 2.35, "refractive_index": 1.53, "principal_refractive_indices": [1.526, 1.526, 1.546], "birefringence": 0.02, "reflectance_below_the_gap": 0.044, "electronic_polarisability_Å3_per_formula_unit": 10.6, "electronic_permittivity_tensor": [[2.33, 0, 0], [0, 2.33, 0], [0, 0, 2.39]], "born_charges_e": [{"site": "Cs", "mean": 1.41, "tensor": [[1.39, -0.07, 0], [0.07, 1.39, 0], [0, 0, 1.45]]}, {"site": "Br", "mean": 4.69, "tensor": [[4.53, 0.15, 0], [-0.15, 4.53, 0], [0, 0, 5.02]]}, {"site": "F", "mean": -1.02, "tensor": [[-0.4, 0.31, 0.24], [0.34, -1.58, -0.89], [0.24, -0.9, -1.08]]}]}, "ground_state": {"method": "r²SCAN", "program": "dft", "energy_above_hull_meV_per_atom": 0, "magnetic_order": "none"}, "run_times": {"this_property": ["HSE06 single point (8 atoms, 3×3×3 k-mesh): 5 s on 16 vCPUs (AMD EPYC).", "HSE06 DFPT permittivity and Born charges with their ground state (8 atoms, 3×3×3 k-mesh, further k-points of its own for the field's response): 19 s on 16 vCPUs (AMD EPYC).", "Together these used 6.4 vCPU-minutes."]}}